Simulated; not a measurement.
{"formula": "C13H12F3IN2", "space_group": "P-1", "property": "Bader charges", "method": {"name": "r²SCAN+rVV10, with Bader's analysis of the density", "program": "our DFT code", "known_error": "In our tests on over 100 crystals, our DFT code's and VASP's mean charges of an element differed by 0.01 e in the median, and by about 0.3 e at most, in perchlorates, where our DFT code's match a calculation with all the electrons."}, "notes": ["Sites are numbered by element in the order of the structure's list, and are given only where an element's atoms differ by 0.05 e or more.", "A Bader charge is not an oxidation state: in a salt it's usually smaller, and in an alloy it also counts how the atoms share the space.", "Our own script averages the atoms' charges, and gives any maximum of the density on a bond between two like atoms of a non-metal or metalloid to those atoms.", "The values leave out spin–orbit coupling.", "The remaining notes are on the crystal's structure and ground state.", "In a crystal of molecules, the gap in r²SCAN+rVV10 was typically 35 to 45% narrower than by G₀W₀ in our tests."], "values": {"mean_charges_e": {"C": 0.29, "H": 0.06, "N": -1.3, "I": 0.24, "F": -0.68}, "charges_of_unlike_sites_e": {"C1": -0.03, "C2": 0.61, "C3": 0.02, "C4": -0.05, "C5": 0.52, "C6": -0.21, "C7": 0.56, "C8": 0.53, "C9": 0.53, "C10": 0.01, "C11": 0.53, "C12": 0.36, "C13": 0.36, "H1": 0.05, "H2": 0.09, "H3": 0.07, "H4": 0.06, "H5": 0.03, "H6": 0.05, "H7": 0.11, "H8": 0.04, "H9": 0.03, "H10": 0.03, "H11": 0.05, "H12": 0.06}, "mean_basin_volumes_Å3": {"C": 9.8, "H": 6.5, "N": 12.9, "I": 41.6, "F": 15.7}}, "structure": {"cell": {"a": 7.228, "b": 9.194, "c": 10.394, "alpha": 73.44, "beta": 83.01, "gamma": 79.34}, "sites": [["C", "2i", -0.0034, 0.3697, 0.1903], ["C", "2i", 0.0215, 0.6861, 0.381], ["C", "2i", 0.0445, 0.1997, 0.8892], ["C", "2i", 0.0412, 0.0967, 0.2865], ["C", "2i", 0.0825, 0.7616, 0.7345], ["C", "2i", 0.1405, 0.763, 0.1482], ["C", "2i", 0.1709, 0.7072, 0.284], ["C", "2i", 0.1613, 0.2769, 0.6588], ["C", "2i", 0.1839, 0.3528, 0.1435], ["C", "2i", 0.1962, 0.219, 0.7931], ["C", "2i", 0.2269, 0.0938, 0.2356], ["C", "2i", 0.3403, 0.8903, 0.6112], ["C", "2i", 0.3868, 0.6047, 0.7075], ["H", "2i", -0.0074, -0.0099, 0.3412], ["H", "2i", 0.0712, 0.1547, 0.9948], ["H", "2i", 0.0863, 0.5166, 0.8309], ["H", "2i", 0.2449, 0.4533, 0.0848], ["H", "2i", 0.261, 0.9528, 0.5232], ["H", "2i", 0.3224, 0.9849, 0.2518], ["H", "2i", 0.3403, 0.1908, 0.822], ["H", "2i", 0.3418, 0.5312, 0.6549], ["H", "2i", 0.3369, 0.9677, 0.6748], ["H", "2i", 0.3892, 0.5448, 0.8147], ["H", "2i", 0.4861, 0.858, 0.5768], ["H", "2i", 0.4703, 0.3769, 0.3305], ["N", "2i", 0.2647, 0.7524, 0.6855], ["N", "2i", 0.3014, 0.2183, 0.1648], ["I", "2i", 0.3755, 0.7832, 0.0051], ["F", "2i", 0.0537, 0.6323, 0.511], ["F", "2i", 0.3034, 0.2979, 0.5628], ["F", "2i", 0.3451, 0.674, 0.3272]], "relaxed_in": "r²SCAN+rVV10", "starting_structure": "a measured one from the Crystallography Open Database"}, "ground_state": {"method": "r²SCAN+rVV10", "program": "our DFT code", "energy_above_hull_meV_per_atom": 329, "magnetic_order": "none"}, "run_times": {"this_property": ["Our DFT code, r²SCAN+rVV10 single point with Bader charges (62 atoms, 64 k-points): 42 s on 16 vCPUs (AMD EPYC)."]}}